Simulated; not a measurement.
{"material": "amorphous Zr₀.₈Al₀.₂O₁.₁₆N₀.₅ on GaN", "family": "amorphous insulators on GaN and silicon carbide", "design": {"channel": "GaN", "host": "Zr", "guest": "Al", "share": 0.2, "nitrogen": 0.3}, "what": "one cell of amorphous Zr₀.₈Al₀.₂O₁.₁₆N₀.₅", "formula": "Al8Zr32N20O46", "method": "Quenched from the melt with the learned potential PET-MAD, which also gave the vibrations, and relaxed with its cell in r²SCAN (our DFT code). The gap with vibrations is from one snapshot, so its difference from the gap at rest is noisy. A gap is at Γ. It passes over one filled level for every 20 anions, and up to as many empty ones that are spread over fewer than ten atoms. The optical permittivity is from r²SCAN in VASP.", "check_against_measurements": {"summary": "Barriers for holes were compared with 18 photoemission values from three groups, mostly of simple oxides on GaN. A change of insulator within one group's values was 0.63 eV off, against 1.03 eV for predicting no change, but among the metal oxides alone it was hardly better than predicting no change. Barriers for electrons failed the same check (1.6 eV off, no better than no change), and oxynitrides, the interface's own dipole and the other properties are unchecked.", "properties": {"barrier for holes": {"bar": "missed, with an error in a change of 0.63 eV, where 0.5 was allowed and predicting no change gives 1.03", "least_change_taken_as_resolved": "0.65 eV"}}, "failed": {"barrier for electrons": "an error in a change of 1.63 eV, against a bar of 0.50 and 1.60 for predicting no change"}}, "known_limit": "Against 12 measured cases on GaN and SiC, ten of this method's conduction edges were within about 0.8 eV, as often high as low. MgO's was about 3 eV too low, and that of an oxide of Al and Ti 1.5 eV too high. So a change in the barrier for electrons between insulators was no better than predicting none.", "caveats": ["By our own rule, a cell is partly crystallised if its cations' strongest Bragg peak is over half a perfect crystal's. Glassy ones have 0.15 to 0.4 of it, and some lie between.", "The hybrid's gaps of these glasses can miss those of real films by about 2 eV either way. Silica's is 9.9 eV against a measured 8.9 (Afanas'ev and Stesmans, 2000), and MgO's barriers on GaN are 2.3 eV for holes and 0.1 for electrons, against a measured 1.2 and 2.8 (Supardan and colleagues, 2019)."], "quench_ps": 14.1, "partly_crystallised": false, "density_g_cm3": 5.098, "optical_permittivity_zz": 5.095, "gap_ev": {"r2scan": 3.182, "hse06": 4.005, "dielectric_dependent_pbe0": 4.327, "dielectric_dependent_pbe0_with_vibrations": 4.035}, "cations": {"Al": {"anions_around": 4.125, "median_bond_angstrom": 1.824}, "Zr": {"anions_around": 6.406, "median_bond_angstrom": 2.161}}, "largest_force_left_ev_angstrom": 0.045, "structure_from_learned_potential": {"lattice_angstrom": [[11.067, 0.0, 0.0], [0.0, 11.067, 0.0], [0.0, 0.0, 11.067]], "sites_fractional": [["O", 0.9257, 0.8587, 0.7438], ["Zr", 0.4504, 0.178, 0.533], ["O", 0.3374, 0.1082, 0.9362], ["O", 0.9029, 0.6412, 0.6703], ["Al", 0.7238, 0.5941, 0.9485], ["Al", 0.7872, 0.7695, 0.7206], ["Zr", 0.2056, 0.7041, 0.9547], ["Zr", 0.6909, 0.1874, 0.3752], ["Zr", 0.3697, 0.9126, 0.6716], ["Zr", 0.783, 0.4938, 0.2501], ["O", 0.3269, 0.0716, 0.4283], ["N", 0.5156, 0.2831, 0.3634], ["O", 0.1767, 0.9461, 0.6528], ["O", 0.705, 0.9094, 0.7643], ["O", 0.6125, 0.554, 0.281], ["O", 0.2448, 0.8965, 0.0353], ["O", 0.5376, 0.7648, 0.357], ["Zr", 0.2551, 0.6498, 0.4778], ["O", 0.3819, 0.6728, 0.9885], ["O", 0.8091, 0.1654, 0.981], ["O", 0.6004, 0.6358, 0.0363], ["N", 0.9954, 0.94, 0.9601], ["O", 0.8779, 0.6371, 0.9569], ["Zr", 0.1436, 0.0486, 0.9315], ["O", 0.5822, 0.2396, 0.8144], ["N", 0.5213, 0.9474, 0.5465], ["O", 0.7502, 0.3561, 0.1347], ["O", 0.0764, 0.6286, 0.8437], ["N", 0.682, 0.6626, 0.7981], ["N", 0.2882, 0.2933, 0.2484], ["N", 0.319, 0.8239, 0.4875], ["O", 0.396, 0.106, 0.699], ["Zr", 0.5726, 0.7616, 0.5334], ["Zr", 0.6781, 0.9894, 0.1487], ["Zr", 0.9318, 0.2518, 0.1149], ["Zr", 0.0089, 0.5475, 0.0821], ["O", 0.5641, 0.1076, 0.0545], ["N", 0.6342, 0.1722, 0.5586], ["O", 0.6262, 0.5772, 0.5542], ["Zr", 0.5504, 0.4505, 0.4356], ["O", 0.4621, 0.7439, 0.6847], ["Zr", 0.3338, 0.4213, 0.6804], ["Zr", 0.3863, 0.4706, 0.9867], ["O", 0.465, 0.5317, 0.8229], ["N", 0.9717, 0.4176, 0.2114], ["O", 0.1211, 0.1635, 0.7862], ["O", 0.9675, 0.8758, 0.4233], ["Zr", 0.623, 0.4888, 0.7203], ["Al", 0.417, 0.198, 0.8299], ["O", 0.7408, 0.3764, 0.4034], ["Zr", 0.4585, 0.2132, 0.2011], ["Zr", 0.9349, 0.0259, 0.3215], ["Al", 0.032, 0.4428, 0.3637], ["N", 0.533, 0.8686, 0.1402], ["O", 0.0885, 0.096, 0.4625], ["Zr", 0.9081, 0.8126, 0.0644], ["Zr", 0.088, 0.2268, 0.6012], ["O", 0.4981, 0.3368, 0.056], ["Zr", 0.4201, 0.9688, 0.0274], ["N", 0.0889, 0.7238, 0.1053], ["N", 0.4949, 0.3774, 0.6093], ["Zr", 0.8379, 0.0065, 0.8609], ["Zr", 0.6677, 0.2874, 0.9802], ["O", 0.8611, 0.6375, 0.1768], ["N", 0.7856, 0.3935, 0.6645], ["N", 0.8199, 0.1182, 0.716], ["Zr", 0.5149, 0.7255, 0.8597], ["Zr", 0.9084, 0.4893, 0.7949], ["O", 0.197, 0.4989, 0.0015], ["O", 0.8047, 0.1378, 0.2253], ["Al", 0.8543, 0.4081, 0.5158], ["O", 0.0273, 0.1702, 0.2517], ["O", 0.7536, 0.8962, 0.9973], ["Zr", 0.4936, 0.6837, 0.1891], ["Al", 0.3004, 0.454, 0.284], ["Zr", 0.1327, 0.3231, 0.896], ["Al", 0.7114, 0.239, 0.6931], ["Zr", 0.4393, 0.9292, 0.3428], ["Zr", 0.078, 0.7629, 0.7173], ["N", 0.322, 0.3398, 0.8512], ["N", 0.7295, 0.4389, 0.8898], ["N", 0.0006, 0.3407, 0.4879], ["O", 0.4565, 0.9003, 0.8606], ["Zr", 0.1504, 0.9131, 0.4795], ["O", 0.0481, 0.3826, 0.7381], ["N", 0.092, 0.7285, 0.5336], ["Zr", 0.2047, 0.1389, 0.2942], ["N", 0.7524, 0.8043, 0.5538], ["N", 0.5765, 0.0588, 0.3018], ["O", 0.8158, 0.0637, 0.4499], ["O", 0.2574, 0.285, 0.5766], ["Al", 0.1929, 0.8353, 0.1785], ["O", 0.8473, 0.904, 0.212], ["O", 0.3808, 0.5288, 0.1684], ["O", 0.2386, 0.8012, 0.8056], ["O", 0.2634, 0.579, 0.6386], ["Zr", 0.9064, 0.7184, 0.4899], ["O", 0.9704, 0.4057, 0.963], ["O", 0.1352, 0.9484, 0.2753], ["Zr", 0.7167, 0.0021, 0.5992], ["O", 0.3852, 0.5241, 0.4073], ["O", 0.349, 0.0553, 0.1962], ["O", 0.1662, 0.5255, 0.3448], ["O", 0.8972, 0.5447, 0.417], ["O", 0.3255, 0.776, 0.2448], ["N", 0.0933, 0.1945, 0.0246]]}, "structure_after_r2scan": {"lattice_angstrom": [[11.044, -0.265, 0.179], [-0.265, 10.853, -0.132], [0.179, -0.132, 11.293]], "sites_fractional": [["O", 0.9154, 0.88, 0.7098], ["Zr", 0.4597, 0.1718, 0.5404], ["O", 0.3422, 0.107, 0.9404], ["O", 0.8959, 0.6504, 0.6804], ["Al", 0.7157, 0.5928, 0.9468], ["Al", 0.7771, 0.773, 0.7167], ["Zr", 0.201, 0.706, 0.9474], ["Zr", 0.6978, 0.1812, 0.3797], ["Zr", 0.3681, 0.9116, 0.6784], ["Zr", 0.7778, 0.491, 0.2544], ["O", 0.3287, 0.0632, 0.4341], ["N", 0.519, 0.2703, 0.374], ["O", 0.1794, 0.9494, 0.6511], ["O", 0.7033, 0.9155, 0.7684], ["O", 0.6089, 0.5483, 0.2824], ["O", 0.2428, 0.9015, 0.0357], ["O", 0.5425, 0.7739, 0.3473], ["Zr", 0.247, 0.6393, 0.496], ["O", 0.3756, 0.6785, 0.9794], ["O", 0.8019, 0.1485, 0.9936], ["O", 0.5862, 0.6186, 0.0331], ["N", 0.0084, 0.9133, 0.922], ["O", 0.8724, 0.6348, 0.9585], ["Zr", 0.1529, 0.0445, 0.9231], ["O", 0.5846, 0.2371, 0.8151], ["N", 0.5239, 0.9519, 0.548], ["O", 0.7444, 0.3504, 0.1379], ["O", 0.0693, 0.634, 0.8382], ["N", 0.6796, 0.6646, 0.8041], ["N", 0.3001, 0.2967, 0.2539], ["N", 0.3231, 0.8144, 0.4889], ["O", 0.3929, 0.1058, 0.7034], ["Zr", 0.5629, 0.765, 0.5252], ["Zr", 0.6936, 0.0012, 0.132], ["Zr", 0.9344, 0.2454, 0.1196], ["Zr", 0.0047, 0.5434, 0.0847], ["O", 0.5654, 0.1138, 0.0565], ["N", 0.6451, 0.1736, 0.5627], ["O", 0.6188, 0.5773, 0.5573], ["Zr", 0.5444, 0.4479, 0.4385], ["O", 0.4653, 0.7474, 0.6864], ["Zr", 0.3285, 0.4127, 0.6866], ["Zr", 0.3864, 0.4752, 0.9861], ["O", 0.4627, 0.5321, 0.8203], ["N", 0.9712, 0.4162, 0.2143], ["O", 0.1177, 0.1581, 0.786], ["O", 0.9731, 0.8654, 0.4177], ["Zr", 0.6196, 0.4899, 0.7177], ["Al", 0.4185, 0.1988, 0.8329], ["O", 0.7363, 0.378, 0.4066], ["Zr", 0.4666, 0.2201, 0.2037], ["Zr", 0.9442, 0.0206, 0.323], ["Al", 0.0276, 0.4402, 0.3646], ["N", 0.5469, 0.8676, 0.1188], ["O", 0.0864, 0.0924, 0.4644], ["Zr", 0.9131, 0.8076, 0.0525], ["Zr", 0.0658, 0.2248, 0.6061], ["O", 0.4986, 0.342, 0.052], ["Zr", 0.4239, 0.9693, 0.03], ["N", 0.0894, 0.7234, 0.1026], ["N", 0.4899, 0.3677, 0.6115], ["Zr", 0.8487, 0.0082, 0.8516], ["Zr", 0.6678, 0.2871, 0.9812], ["O", 0.8581, 0.6334, 0.1741], ["N", 0.783, 0.4024, 0.6648], ["N", 0.8319, 0.1307, 0.7161], ["Zr", 0.5146, 0.7329, 0.8574], ["Zr", 0.907, 0.4942, 0.7982], ["O", 0.1922, 0.5013, 0.9932], ["O", 0.8173, 0.1397, 0.2334], ["Al", 0.8485, 0.4106, 0.5164], ["O", 0.0427, 0.1669, 0.2485], ["O", 0.7679, 0.8929, 0.9889], ["Zr", 0.4978, 0.689, 0.1859], ["Al", 0.3003, 0.4613, 0.2865], ["Zr", 0.1233, 0.3208, 0.8941], ["Al", 0.7161, 0.2429, 0.698], ["Zr", 0.4422, 0.932, 0.3379], ["Zr", 0.0669, 0.7856, 0.7291], ["N", 0.3184, 0.3357, 0.856], ["N", 0.7292, 0.4369, 0.8861], ["N", 0.9905, 0.3369, 0.487], ["O", 0.4576, 0.9083, 0.8603], ["Zr", 0.1576, 0.909, 0.4811], ["O", 0.039, 0.3787, 0.7424], ["N", 0.0906, 0.7307, 0.5489], ["Zr", 0.2116, 0.1399, 0.307], ["N", 0.7433, 0.8022, 0.5546], ["N", 0.5872, 0.0563, 0.2906], ["O", 0.8157, 0.052, 0.4468], ["O", 0.238, 0.2839, 0.5844], ["Al", 0.1966, 0.8366, 0.1766], ["O", 0.8622, 0.9115, 0.1959], ["O", 0.3714, 0.5383, 0.1663], ["O", 0.2381, 0.8143, 0.8056], ["O", 0.2648, 0.5725, 0.6511], ["Zr", 0.9064, 0.7194, 0.5015], ["O", 0.963, 0.3995, 0.9675], ["O", 0.1426, 0.9466, 0.28], ["Zr", 0.7234, 0.003, 0.6019], ["O", 0.3852, 0.5258, 0.4098], ["O", 0.3566, 0.0594, 0.2017], ["O", 0.1657, 0.5256, 0.3522], ["O", 0.8986, 0.5471, 0.4193], ["O", 0.3344, 0.7919, 0.234], ["N", 0.0834, 0.1863, 0.0166]]}, "run_times": ["r²SCAN and HSE06 on the channel's crystal in our DFT code (4 atoms): 11 s on 16 vCPUs (Intel Xeon).", "melt, quench and vibrations of the glass with PET-MAD, 6 runs (106 atoms): 1,608 to 2,401 s each on 4 vCPUs (AMD EPYC).", "r²SCAN relaxation of the glass in our DFT code, 6 runs (106 atoms): 167 to 1,464 s each on 16 vCPUs (Intel Xeon).", "levels of the glass in our DFT code, once with HSE06 and twice with dielectric-dependent PBE0, 6 runs (106 atoms): 333 to 1,215 s each on 16 vCPUs (Intel Xeon).", "melt and quench of the insulator on the channel with PET-MAD, 10 runs (282 atoms): 1,155 to 1,513 s each on 16 vCPUs (AMD EPYC).", "r²SCAN relaxation of the stack in our DFT code, 10 runs (372 atoms): 300 to 682 s each on 16 vCPUs (Intel Xeon)."]}